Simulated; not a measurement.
{"formula": "Mn5As4", "space_group": "Cmc2_1", "property": "Bader charges", "method": {"name": "r²SCAN, with Bader's analysis of the density", "program": "our DFT code", "known_error": "In our tests on over 100 crystals, our DFT code's and VASP's mean charges of an element differed by 0.01 e in the median, and by about 0.3 e at most, in perchlorates, where our DFT code's match a calculation with all the electrons."}, "notes": ["Sites are numbered by element in the order of the structure's list, and are given only where an element's atoms differ by 0.05 e or more.", "A Bader charge is not an oxidation state: in a salt it's usually smaller, and in an alloy it also counts how the atoms share the space.", "Our own script averages the atoms' charges, and gives any maximum of the density on a bond between two like atoms of a non-metal or metalloid to those atoms.", "Electrons between the atoms, as in an electride, count as an atom's unless the density has a maximum there.", "The remaining notes are on the crystal's structure and ground state.", "r²SCAN can give a metal moments that are too large, or that the real one lacks, and can choose the wrong order.", "r²SCAN's large moments on Mn made several metals' volumes over 5% too large in our tests."], "caution": "The crystal's structure or ground state is in some doubt; see the notes after the results.", "structure": {"cell": {"a": 3.727, "b": 13.635, "c": 12.241}, "sites": [["Mn", "4a", 0, 0.0279, 0], ["Mn", "4a", 0, 0.1676, 0.4268], ["Mn", "4a", 0, 0.2299, 0.1235], ["Mn", "4a", 0, 0.3735, 0.2922], ["Mn", "4a", 0, 0.4327, 0.6808], ["As", "4a", 0, 0.0105, 0.2993], ["As", "4a", 0, 0.2652, 0.7797], ["As", "4a", 0, 0.3433, 0.5009], ["As", "4a", 0, 0.4078, 0.0646]], "relaxed_in": "r²SCAN", "starting_structure": "a calculated one from the Materials Project"}, "values": {"mean_charges_e": {"Mn": 0.86, "As": -1.08}, "charges_of_unlike_sites_e": {"Mn1": 0.83, "Mn2": 0.95, "Mn3": 0.85, "Mn4": 0.93, "Mn5": 0.76, "As1": -1.0, "As2": -1.08, "As3": -1.17, "As4": -1.07}, "mean_basin_volumes_Å3": {"Mn": 12.2, "As": 23.6}}, "ground_state": {"method": "r²SCAN", "program": "our DFT code", "energy_above_hull_meV_per_atom": 22, "magnetic_order": "ferrimagnetic"}, "notes_on_the_results": {"notes": ["The remaining notes are on the crystal's structure and ground state.", "Learned potentials relaxed some other structures of this formula and put them higher, and DFT didn't calculate them, so one may still be lower."]}, "run_times": {"this_property": ["Our DFT code, r²SCAN single point with Bader charges (18 atoms, 324 k-points, spin-polarised): 1.9 min on 16 vCPUs (AMD EPYC)."]}}